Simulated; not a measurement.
{"material": "amorphous SiO₂/largely crystalline HfO₂ with an oxide layer of 75% Ta and 25% Sc", "family": "dipole layers between amorphous silica and largely crystalline hafnia", "design": {"dopant": "Sc", "codopant": "Ta", "share": 75}, "added_cations_1e14_per_cm2": {"Sc": 1.81, "Ta": 5.44}, "method": "Learned potentials made this structure. NEP89 quenched the two films, and PET-MAD relaxed them, and then, with every mass set to 25 u, melted the middle of the stack at 5000 K, held it at 3200 K for 4.5 ps, cooled it to 1400 K in 9 ps and then to 100 K, and relaxed it. r²SCAN at 500 eV (PAW, Γ point, dipole correction) then relaxed it for up to 12 steps, towards 0.12 eV/Å. Atoms tagged 0 stayed where the potentials put them, and those tagged 2 moved as one body. The undoped stacks' and crystalline oxides' values were calculated beforehand in the DFT code, with the same PAW files. A threshold shift is the vacuum step of a blank, which is the same stack with a layer of HfO₂, less this stack's.", "check_against_measurements": "This method missed its check: for six elements, differences between mean shifts were 0.32 V off, where 0.25 was allowed and predicting no change gives 0.44. That supports a large change's direction, and not its size. The other quantities are unchecked. Measured with Sc alone, in other stacks: −0.05 V for a whole film of its oxide, with fixed charge taken out (Adachi et al., ECS Transactions 11(4), 157, 2007).", "limits": "There is no silicon channel, gate metal or fixed charge, and the layer was put at the interface by hand. The potentials have no explicit long-range electrostatics. PET-MAD's energies favour large dipoles more than r²SCAN's do, so it probably exaggerates differences between layers. The slab's free faces can set its gap. The melt's height is fixed by an assumed volume for each oxide, which the added thickness mostly repeats.", "note": "This is one small glass. Its step scatters from glass to glass by 0.6 to 1.2 V, depending on the layer, so only the mean of many is a prediction. A state's shares are as the DFT code divides it among the atoms, and another division would give other shares.", "zero_of_the_shifts": "The blank only adds HfO₂ to HfO₂, which should shift nothing, yet its vacuum step lies 0.26 ± 0.05 V from that of the stack with no layer, for an unknown cause. So the zero of these shifts is unsure by about that much, and those from the blank were mostly more negative than the measured ones. This layer's mean shift is negative from the blank and positive from the stack with no layer, so the calculation doesn't show which way it moves a threshold.", "threshold_shift_of_all_cells_V": {"mean": -0.075, "standard_error": 0.071, "cells": 124, "mean_from_the_stack_with_no_layer": 0.193}, "r2SCAN": {"vacuum_step_hafnia_less_silica_eV": -1.957, "slab_gap_eV": 3.601, "highest_filled_state_shares": {"Si": 0.0, "O": 0.94, "Hf": 0.04, "Ta": 0.0, "Sc": 0.01}, "lowest_empty_state_shares": {"Si": 0.0, "O": 0.37, "Hf": 0.25, "Ta": 0.38, "Sc": 0.0}, "threshold_shift_V": 0.264, "largest_force_left_eV_per_angstrom": 1.031, "dopants": {"Sc": {"effective_coordination_number": 4.82, "oxygen_bond_angstrom": 2.072, "share_of_its_oxygens_on_Si": 0.67, "share_of_its_oxygens_on_Hf": 0.44}, "Ta": {"effective_coordination_number": 4.81, "oxygen_bond_angstrom": 1.936, "share_of_its_oxygens_on_Si": 0.11, "share_of_its_oxygens_on_Hf": 0.81}}, "Si_O_Si_bridges": 43, "oxygens_on_one_Si": 10, "O_O_bonds": 0}, "structure_from_the_learned_potentials": {"cell_angstrom": [10.5, 10.5, 30.0], "elements": "Si O O O O O Si O O O O O Si Si O Si O O O Si O O O Si O Si Si Si O O Si Si O Si Si Si O O O Si Si O Si O O Si O O O O O Si O Si O O O O Si O Si O Si O O O O O O O O O O O O O O O Hf Hf O O O O O Hf Hf Hf Hf O O O O O O O Hf O Hf Hf O Hf O Hf Hf O O O O O Hf O O O O O O Hf O O O Hf O O Hf Hf O Hf O O Hf O Hf Hf O Hf O O O O O O Hf Hf O Ta O Ta O Ta O O O O Ta O O Sc O O O O Sc Ta O O O O Ta O", "tags": "11011111001111111000010010000111011000100000100000101010101000101110011111122212122121211121221121222221222111211212211212111112221221221112221111111111111111111111111111", "positions_angstrom": [[10.141, 1.442, 12.035], [2.99, 7.416, 13.193], [5.498, 1.942, 8.066], [9.739, 10.404, 12.292], [8.83, 2.326, 12.504], [5.387, 7.817, 12.059], [2.285, 6.552, 9.732], [2.579, 1.662, 15.156], [8.62, 5.064, 6.966], [3.021, 6.167, 8.272], [3.629, 1.636, 12.757], [7.503, 5.125, 12.089], [6.006, 8.997, 11.172], [7.365, 1.986, 13.12], [4.333, 5.376, 12.104], [0.418, 5.134, 11.778], [7.55, 9.249, 11.502], [2.45, 4.68, 6.063], [6.457, 4.384, 8.295], [3.416, 8.642, 6.527], [3.221, 0.674, 7.706], [8.218, 5.86, 9.542], [1.993, 8.897, 7.323], [6.089, 3.212, 7.244], [0.747, 4.535, 13.25], [8.752, 9.887, 7.588], [2.376, 6.126, 6.757], [6.188, 8.374, 8.078], [5.011, 3.895, 6.24], [4.007, 1.767, 10.204], [4.021, 6.935, 12.008], [4.722, 1.367, 11.616], [9.232, 0.253, 6.289], [8.653, 5.352, 11.007], [0.291, 4.649, 14.861], [0.744, 7.982, 7.85], [3.233, 3.182, 8.059], [9.786, 8.64, 7.761], [1.028, 7.52, 9.371], [7.53, 5.58, 8.082], [8.826, 3.444, 6.867], [0.48, 1.343, 7.906], [0.002, 1.269, 6.346], [3.533, 9.895, 5.497], [1.673, 5.452, 10.799], [3.462, 3.5, 6.459], [7.404, 2.807, 6.396], [4.726, 8.61, 7.46], [8.807, 0.345, 8.907], [3.287, 2.171, 5.552], [6.351, 6.196, 14.108], [3.953, 1.818, 8.608], [0.989, 1.712, 12.906], [2.821, 0.724, 6.1], [3.398, 7.342, 10.561], [9.991, 2.781, 5.94], [6.062, 2.271, 12.069], [9.069, 2.975, 8.409], [8.36, 9.74, 12.814], [6.768, 6.92, 7.66], [9.789, 1.638, 8.966], [0.836, 6.633, 6.919], [2.343, 1.151, 13.634], [7.237, 9.408, 7.414], [5.156, 10.341, 11.447], [10.408, 1.697, 10.454], [9.856, 4.236, 10.895], [3.229, 7.18, 5.846], [1.272, 0.677, 5.586], [9.736, 6.355, 11.905], [6.992, 3.043, 14.308], [6.01, 8.572, 9.634], [8.01, 6.746, 18.488], [8.918, 5.668, 20.864], [8.359, 1.826, 20.773], [10.08, 5.326, 24.454], [2.022, 5.331, 24.493], [7.59, 3.583, 22.685], [2.828, 1.301, 17.08], [0.874, 0.076, 24.074], [6.663, 10.343, 19.589], [10.117, 3.575, 22.497], [2.024, 8.825, 24.493], [3.757, 5.485, 18.409], [4.824, 5.337, 24.435], [8.707, 0.021, 19.826], [3.455, 8.83, 22.959], [7.428, 3.198, 19.513], [0.645, 3.659, 20.459], [6.413, 4.841, 19.996], [4.826, 1.837, 24.437], [2.486, 7.798, 18.419], [10.116, 7.077, 22.497], [4.865, 7.082, 22.477], [2.254, 3.39, 19.418], [5.648, 2.356, 19.67], [8.708, 5.333, 22.981], [1.086, 5.707, 20.532], [8.707, 1.833, 22.981], [0.875, 7.078, 24.076], [7.593, 7.085, 22.686], [6.115, 0.085, 24.069], [4.824, 8.835, 24.433], [1.545, 0.071, 20.606], [0.876, 3.577, 24.076], [2.336, 0.077, 22.675], [4.864, 3.58, 22.48], [7.829, 7.303, 15.86], [6.241, 1.216, 16.31], [3.558, 9.146, 20.752], [6.117, 3.584, 24.068], [9.807, 5.9, 14.926], [8.183, 9.445, 17.835], [7.264, 5.335, 24.498], [9.905, 3.402, 15.579], [2.339, 3.58, 22.678], [10.08, 8.834, 24.453], [5.77, 7.076, 15.775], [4.082, 3.012, 17.303], [2.026, 1.827, 24.493], [8.65, 8.55, 20.751], [6.117, 7.085, 24.066], [3.696, 5.334, 20.9], [10.43, 7.463, 18.575], [3.662, 7.076, 19.868], [3.501, 4.967, 16.381], [0.847, 1.871, 17.335], [3.456, 1.83, 22.961], [7.267, 1.836, 24.503], [7.589, 0.087, 22.687], [4.139, 3.875, 19.582], [7.264, 8.836, 24.499], [3.455, 5.332, 22.961], [4.76, 0.258, 20.266], [2.336, 7.08, 22.674], [8.707, 8.836, 22.98], [4.906, 8.867, 14.604], [1.023, 8.561, 20.899], [7.585, 3.482, 17.472], [4.863, 0.083, 22.48], [10.084, 1.827, 24.45], [10.115, 0.074, 22.494], [7.164, 6.694, 20.214], [6.027, 3.268, 16.118], [5.789, 8.75, 16.981], [3.167, 8.596, 14.689], [3.628, 6.938, 15.818], [10.407, 7.124, 20.482], [4.576, 0.35, 18.204], [6.33, 10.357, 17.573], [0.001, 10.024, 19.118], [0.021, 8.668, 16.444], [4.56, 4.036, 14.857], [2.49, 9.684, 16.389], [9.69, 2.678, 17.343], [2.36, 10.03, 13.69], [8.588, 1.346, 18.168], [8.371, 6.606, 13.769], [3.344, 1.501, 20.855], [5.677, 5.308, 16.678], [0.549, 1.714, 20.73], [8.618, 8.512, 13.755], [5.724, 4.566, 13.136], [1.278, 9.051, 17.851], [5.498, 7.586, 19.67], [2.244, 0.107, 18.719], [9.808, 3.723, 18.92], [7.428, 0.422, 13.519], [8.926, 7.856, 17.225], [1.63, 4.747, 15.775]]}, "structure_after_r2SCAN": {"cell_angstrom": [10.5, 10.5, 30.0], "elements": "Si O O O O O Si O O O O O Si Si O Si O O O Si O O O Si O Si Si Si O O Si Si O Si Si Si O O O Si Si O Si O O Si O O O O O Si O Si O O O O Si O Si O Si O O O O O O O O O O O O O O O Hf Hf O O O O O Hf Hf Hf Hf O O O O O O O Hf O Hf Hf O Hf O Hf Hf O O O O O Hf O O O O O O Hf O O O Hf O O Hf Hf O Hf O O Hf O Hf Hf O Hf O O O O O O Hf Hf O Ta O Ta O Ta O O O O Ta O O Sc O O O O Sc Ta O O O O Ta O", "tags": "11011111001111111000010010000111011000100000100000101010101000101110011111122212122121211121221121222221222111211212211212111112221221221112221111111111111111111111111111", "positions_angstrom": [[10.26, 1.431, 12.007], [3.02, 7.393, 13.004], [5.498, 1.942, 8.066], [9.866, 10.395, 12.33], [8.953, 2.333, 12.412], [5.475, 7.81, 11.976], [2.325, 6.6, 9.709], [2.701, 1.692, 15.104], [8.62, 5.064, 6.966], [3.021, 6.167, 8.272], [3.761, 1.711, 12.741], [7.647, 5.097, 12.037], [6.097, 9.029, 11.158], [7.493, 2.021, 13.033], [4.431, 5.385, 11.928], [0.51, 5.205, 11.766], [7.646, 9.276, 11.484], [2.45, 4.68, 6.063], [6.457, 4.384, 8.295], [3.416, 8.642, 6.527], [3.221, 0.674, 7.706], [8.272, 5.875, 9.509], [1.993, 8.897, 7.323], [6.089, 3.212, 7.244], [0.753, 4.655, 13.267], [8.752, 9.887, 7.588], [2.376, 6.126, 6.757], [6.188, 8.374, 8.078], [5.011, 3.895, 6.24], [4.05, 1.756, 10.201], [4.11, 6.943, 11.864], [4.818, 1.39, 11.587], [9.232, 0.253, 6.289], [8.765, 5.372, 10.946], [0.401, 4.669, 14.896], [0.744, 7.982, 7.85], [3.233, 3.182, 8.059], [9.786, 8.64, 7.761], [1.038, 7.532, 9.375], [7.53, 5.58, 8.082], [8.826, 3.444, 6.867], [0.48, 1.343, 7.906], [0.002, 1.269, 6.346], [3.533, 9.895, 5.497], [1.784, 5.522, 10.829], [3.462, 3.5, 6.459], [7.404, 2.807, 6.396], [4.726, 8.61, 7.46], [8.807, 0.345, 8.907], [3.287, 2.171, 5.552], [6.427, 6.26, 13.897], [3.953, 1.818, 8.608], [1.102, 1.77, 12.859], [2.821, 0.724, 6.1], [3.483, 7.415, 10.443], [9.991, 2.781, 5.94], [6.18, 2.288, 11.988], [9.069, 2.975, 8.409], [8.454, 9.754, 12.802], [6.768, 6.92, 7.66], [9.789, 1.638, 8.966], [0.836, 6.633, 6.919], [2.462, 1.202, 13.579], [7.237, 9.408, 7.414], [5.25, 10.363, 11.465], [10.475, 1.672, 10.424], [9.999, 4.292, 10.844], [3.229, 7.18, 5.846], [1.272, 0.677, 5.586], [9.809, 6.404, 11.864], [7.205, 3.15, 14.163], [6.07, 8.619, 9.625], [8.591, 6.556, 18.495], [8.814, 5.1, 20.5], [8.611, 1.458, 20.407], [10.219, 4.901, 24.05], [2.162, 4.907, 24.089], [7.73, 3.159, 22.281], [2.96, 1.313, 17.033], [1.014, -0.349, 23.67], [6.711, 10.089, 19.279], [10.256, 3.15, 22.093], [2.163, 8.4, 24.089], [3.881, 5.235, 18.156], [4.963, 4.913, 24.031], [8.764, -0.351, 19.485], [3.594, 8.405, 22.555], [7.791, 3.185, 19.427], [1.202, 3.186, 20.108], [6.369, 4.688, 19.661], [4.965, 1.412, 24.033], [2.792, 7.64, 18.07], [10.256, 6.653, 22.093], [5.005, 6.657, 22.073], [2.591, 2.801, 18.729], [6.099, 2.226, 19.255], [8.847, 4.908, 22.577], [1.006, 5.273, 20.015], [8.846, 1.408, 22.577], [1.014, 6.653, 23.672], [7.732, 6.66, 22.282], [6.255, -0.339, 23.665], [4.964, 8.41, 24.029], [1.565, -0.491, 20.361], [1.015, 3.152, 23.672], [2.476, -0.347, 22.271], [5.004, 3.156, 22.076], [7.839, 7.092, 15.76], [6.499, 1.318, 16.026], [3.541, 8.728, 20.455], [6.256, 3.16, 23.664], [9.915, 5.929, 15.144], [8.372, 9.069, 17.615], [7.404, 4.91, 24.094], [10.09, 3.312, 15.46], [2.478, 3.156, 22.274], [10.219, 8.409, 24.049], [5.83, 7.153, 15.55], [4.454, 2.962, 17.032], [2.166, 1.402, 24.089], [8.697, 8.206, 20.433], [6.256, 6.66, 23.662], [3.603, 4.838, 20.516], [10.85, 7.168, 18.07], [3.718, 6.699, 19.534], [3.687, 4.937, 16.15], [0.866, 1.431, 17.067], [3.595, 1.405, 22.557], [7.406, 1.412, 24.099], [7.728, -0.338, 22.283], [4.527, 3.521, 19.246], [7.404, 8.412, 24.095], [3.594, 4.908, 22.557], [4.728, -0.23, 19.783], [2.475, 6.656, 22.27], [8.846, 8.411, 22.576], [4.974, 8.883, 14.341], [1.006, 8.006, 20.396], [7.904, 3.438, 17.377], [5.003, -0.342, 22.076], [10.224, 1.402, 24.046], [10.254, -0.351, 22.09], [7.187, 6.491, 19.958], [6.285, 3.354, 15.989], [6.047, 8.896, 16.57], [3.243, 8.61, 14.463], [3.726, 6.906, 15.569], [10.28, 6.635, 19.886], [4.776, 0.376, 17.803], [6.627, 10.451, 17.259], [0.146, 9.788, 18.826], [0.189, 8.626, 16.145], [4.772, 4.038, 14.665], [2.646, 9.6, 16.171], [9.789, 2.373, 17.101], [2.451, 10.08, 13.526], [8.599, 0.979, 17.752], [8.442, 6.567, 13.721], [3.753, 1.306, 20.482], [5.826, 5.37, 16.503], [0.969, 1.347, 20.584], [8.641, 8.491, 13.734], [5.827, 4.575, 12.966], [1.502, 8.864, 17.557], [5.562, 7.363, 19.327], [2.547, -0.194, 18.609], [10.126, 3.198, 18.767], [7.553, 0.468, 13.482], [9.227, 7.579, 16.858], [1.775, 4.707, 15.722]]}, "run_times": ["melt and quench of 2 cells with the learned potential PET-MAD, 64 runs (170 atoms): 2,195 to 5,505 s each on 4 vCPUs (AMD EPYC, Intel Xeon).", "r²SCAN relaxation, 126 runs (170 atoms): 146 to 971 s each on 16 vCPUs (AMD EPYC, Intel Xeon).", "HSE06 single point, 4 runs (170 atoms): 446 to 531 s each on 16 vCPUs (AMD EPYC)."]}